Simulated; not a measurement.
{"material": "amorphous In₁₆P₁₂Te₇₂", "nominal_atomic_percent": {"In": 16.0, "P": 12.0, "Te": 72.0}, "how_its_cells_were_made": "A learned potential (a NEP) cooled 6 melts of about 100 atoms (starting temperature 1200 K) at 0.7 K/ps, under 0.3 GPa, and another, PET-MAD, annealed them. VASP, in r²SCAN+rVV10 without spin, then relaxed each glass's atoms and volume at 0 K. The melts were cooled under a load, which was chosen to bring six trial glasses near their measured densities. So fast a quench leaves more disorder than a real glass has, and the composition may really crystallise or unmix.", "cells": 6, "density": {"method": "The volume that VASP's r²SCAN+rVV10 gave after the learned potential's quench.", "known_error": "It was about 4% under the measured density in 32 chalcogenide glasses and films.", "g_per_cm3": 5.47}, "thermal_conductivity": {"method": "Calculated by the harmonic theory of Allen and Feldman, in r²SCAN+rVV10 without spin, by our plane-wave PAW DFT code. That relaxed each cell's atoms again at its volume, to 0.003 eV/Å, and found its force constants by perturbation theory, at 300 eV and Γ. They were interpolated to 4×4×4 wavevectors, with the long-ranged forces of the Born charges. Those forces are left out in cells 3 and 6, where the filled and empty levels at that k-point, which may be a defect's, lie within 0.5 eV, and the levels there are smeared by 0.05 eV. A mode's diffusivity sums its couplings to the others by the heat flux, and we gave that sum's delta function a Gaussian's standard deviation of 0.29 to 0.3 meV, which is four spacings of the lower half of the modes. The modes have Bose–Einstein statistics, and the structure is frozen at every temperature. Anharmonicity, the long free paths of sound waves, any electrons' heat and a film's interfaces are left out.", "known_error": "It usually reads low, and it failed its check on changes. For about 35 chalcogenide glasses and films at room temperature, it gave a median of about 0.75 of the measured value, and 0.6 to 1.15 for eight in ten. Most bulk selenides read about 0.7, as did Ge₂Sb₂Te₅, the best-measured film, while one laboratory's films and two Te-rich glasses mostly read high. It followed the changes among bulk Ge–Ga–Se glasses, but among like tellurides it did worse than assuming none. Other temperatures are unchecked, and many such glasses soften or crystallise below 600 K.", "numerical_tests": "In tests on about ten chalcogenide cells, another k-point moved the value at 300 K by up to 4%, and the recommended 500 eV by about 1% at most. Leaving out the Born charges' forces lowered it by 2 to 6%. VASP's force constants, with our own sum, gave 7% more in one cell. Twice the atoms moved GeSe₂'s by −1 ± 3%.", "cautions": ["Some of these results are doubtful; see the notes after them."], "at_300_k_w_per_m_k": 0.13, "its_standard_error_over_the_cells": 0.003, "by_cell_at_300_k_w_per_m_k": {"1": 0.132, "2": 0.135, "3": 0.133, "4": 0.117, "5": 0.128, "6": 0.135}, "thermal_diffusivity_at_300_k_mm2_per_s": 0.112, "by_temperature_w_per_m_k": {"100 K": 0.123, "150 K": 0.127, "200 K": 0.129, "250 K": 0.13, "300 K": 0.13, "400 K": 0.13, "500 K": 0.131, "600 K": 0.131}, "notes_on_the_results": {"cautions": ["In cell 5, some interpolated modes away from Γ are imaginary, and are left out."]}}, "minimum_thermal_conductivity": {"method": "Cahill and Pohl's formula, for comparison, with the speeds of sound from Voigt's averages of VASP's r²SCAN+rVV10 elastic constants. For those a learned potential proposed how the ions follow a strain.", "known_error": "It reads high. For about 35 chalcogenides, the value at 300 K was a median 1.3 times the measured one, and 1.1 to 2.1 for eight in ten. Such cells' Young's moduli average about 14% under the measured ones, so the speeds are probably a little low.", "longitudinal_and_transverse_speeds_km_per_s": [2.27, 1.24], "at_300_k_w_per_m_k": 0.25, "at_high_temperature_w_per_m_k": 0.25}, "thermodynamics": {"method": "Our harmonic sums over the same r²SCAN+rVV10 modes of our DFT code, at constant volume.", "known_error": "They weren't checked against measurements. They leave out anharmonicity, expansion, the glass transition and the configurational entropy.", "heat_capacity_j_per_g_k": {"100 K": 0.173, "150 K": 0.193, "200 K": 0.203, "250 K": 0.208, "300 K": 0.211, "400 K": 0.214, "500 K": 0.216, "600 K": 0.217}, "vibrational_entropy_at_300_k_j_per_k_and_mole_of_atoms": 47.6, "zero_point_energy_mev_per_atom": 20.9}, "vibrations": {"method": "Our sums over the same harmonic r²SCAN+rVV10 modes and Allen–Feldman diffusivities of our DFT code, with the cells pooled. A participation ratio is 1 where all atoms share a mode's energy equally.", "known_error": "They weren't checked against measurements. In four cells of various glasses, VASP's wavenumbers agreed within about 5 cm⁻¹ (root mean square). So small a cell describes the lowest band poorly, and overstates a localised mode's participation ratio.", "columns": ["per cent of the modes", "their mean diffusivity in mm²/s", "per cent of the conductivity at 300 K", "their mean participation ratio at Γ", "per cent of the infrared intensity at Γ, by the Born charges of cells 1, 2, 4 and 5"], "by_wavenumber_per_cm": {"0 to 50": [24.0, 0.261, 57.8, 0.46, 11.9], "50 to 100": [30.0, 0.116, 31.7, 0.36, 24.6], "100 to 150": [20.8, 0.041, 7.6, 0.2, 33.2], "150 to 200": [16.5, 0.02, 2.9, 0.14, 20.7], "200 to 250": [0.8, 0.001, 0.0, 0.06, 1.3], "250 to 300": [2.1, 0.001, 0.0, 0.04, 2.1], "300 to 350": [1.8, 0.001, 0.0, 0.03, 2.1], "350 to 400": [2.2, 0.002, 0.0, 0.05, 2.5], "400 to 450": [1.8, 0.0, 0.0, 0.05, 1.5], "450 to 500": [0.1, 0.0, 0.0, 0.03, 0.2], "500 to 550": [0.1, 0.0, 0.0, 0.03, 0.0]}}, "dielectric_response": {"method": "Perturbation theory in r²SCAN+rVV10 by our DFT code, on one shifted k-point, with the ions' part from the harmonic modes at Γ. One soft mode can dominate that part in a cell, so these are medians over cells 1, 2, 4 and 5.", "known_error": "These weren't checked against measurements, and defect levels in a quenched cell's gap can inflate them. In 99 chalcogenide cells the electronic constant was a median 6% above that of a method in VASP, and the static one 9%. In cells 1, 2, 4 and 5, the program warned that the k-points may be too few for this response.", "electronic_dielectric_constant": 15.0, "static_dielectric_constant": 32.5, "mean_born_charges_e": {"In": 2.87, "P": 0.01, "Te": -0.65}}, "run_times": ["r²SCAN+rVV10 relaxation, perturbation theory with a field and Allen–Feldman sums in our DFT code, 4 runs (100 atoms): 2,420 to 2,863 s each on 16 vCPUs (AMD EPYC).", "r²SCAN+rVV10 relaxation, perturbation theory and Allen–Feldman sums in our DFT code, 2 runs (100 atoms): 2,714 to 2,803 s each on 16 vCPUs (AMD EPYC)."]}